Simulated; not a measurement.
{"formula": "ZrSiS", "space_group": "P4/nmm", "property": "the elastic constants, and the bulk, shear and Young's moduli", "method": {"name": "small strains, starting from the crystal as relaxed in LDA", "program": "our DFT code", "run_in": "LDA", "as_run": ["Our DFT code strained the relaxed crystal, in LDA."], "in_general": "The cell is strained slightly along each independent direction, its atoms are relaxed, and the elastic constants are read from the stresses, in the ground state's own method and magnetic order. The moduli are Hill's means for a dense polycrystal at 0 K. They say how a perfect crystal gives at first, and nothing of when it yields or breaks. Our DFT code, VASP or ABINIT gives the forces and stresses, and our own scripts fit the constants to them. Outside our DFT code they also relax the atoms, and they correct VASP's stress for its cutoff."}, "notes": ["Our DFT code strained the relaxed crystal, in LDA."], "values": {"bulk_modulus_in_GPa": 148, "shear_modulus_in_GPa": 102, "Young's_modulus_in_GPa": 248}, "structure": {"origin_choice": 2, "cell": {"a": 3.499, "c": 7.97}, "sites": [["Zr", "2c", 0.25, 0.25, 0.2713], ["Si", "2a", 0.75, 0.25, 0], ["S", "2c", 0.25, 0.25, 0.6204]], "relaxed_in": "LDA", "starting_structure": "a measured one from the Crystallography Open Database"}, "notes_on_the_results": {"notes": ["Elastic constants in GPa (atoms relaxed under strains of about 2%, x along a and y in the plane of a and b): C₁₁ = 284, C₁₂ = 87.8, C₁₃ = 86.2, C₃₃ = 251, C₄₄ = 92.7, C₆₆ = 145.", "A polycrystal, by Hill's mean: bulk modulus 148 GPa, shear modulus 102 GPa, Young's modulus 248 GPa, Poisson's ratio 0.22."]}, "run_times": {"this_calculation": ["Our DFT code, LDA relaxation in a fixed cell for the elastic constants, 4 runs (6 atoms, 3,249 k-points): from 8 s (3 steps) to 33 s (5 steps) on 16 vCPUs, summing to 88 s."]}}